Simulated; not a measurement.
{"formula": "CdSO3", "space_group": "P2_1/c", "property": "electric field gradients and quadrupole couplings", "method": {"name": "r²SCAN", "program": "dft", "known_error": "In our tests on 74 crystals, 83 quadrupole couplings of various elements lay typically 10% from the measured ones, and within 25% four times in five, though small ones can be far off."}, "notes": ["The gradients are for atoms at rest. Vzz is the tensor's principal value of largest size. A coupling is the size of eQVzz/h, for the isotope's tabulated quadrupole moment Q (Stone, IAEA, INDC(NDS)-0833, 2021). A site's number counts its element's sites in the structure's order.", "The remaining notes are on the crystal's structure and ground state.", "The gap in r²SCAN is typically 20 to 30% too narrow, by our tests."], "caution": "Some of these results are doubtful; see the notes after them.", "structure": {"cell": {"a": 4.457, "b": 8.681, "c": 7.203, "beta": 95.02}, "sites": [["Cd", "4e", 0.2412, 0.2107, 0.4887], ["S", "4e", 0.265, 0.5789, 0.2852], ["O", "4e", 0.0683, 0.1089, 0.1906], ["O", "4e", 0.2972, 0.0969, 0.7733], ["O", "4e", 0.286, 0.6311, 0.0814]], "relaxed_in": "r²SCAN", "starting_structure": "a calculated one from the Materials Project"}, "values": {"sites": {"Cd": {"Vzz_1e21_V_per_m2": 6.05, "asymmetry": 0.94}, "S": {"Vzz_1e21_V_per_m2": -20.4, "asymmetry": 0.03, "isotope": "33S", "quadrupole_coupling_size_MHz": 34.2, "highest_NQR_line_MHz": 17.1}, "O1": {"Vzz_1e21_V_per_m2": 12.3, "asymmetry": 0.27, "Vzz_axis": "towards a neighbouring S", "isotope": "17O", "quadrupole_coupling_size_MHz": 7.63, "highest_NQR_line_MHz": 2.26}, "O2": {"Vzz_1e21_V_per_m2": 12.8, "asymmetry": 0.46, "Vzz_axis": "towards a neighbouring S", "isotope": "17O", "quadrupole_coupling_size_MHz": 7.91, "highest_NQR_line_MHz": 2.28}, "O3": {"Vzz_1e21_V_per_m2": 12.4, "asymmetry": 0.43, "Vzz_axis": "towards a neighbouring S", "isotope": "17O", "quadrupole_coupling_size_MHz": 7.67, "highest_NQR_line_MHz": 2.23}}}, "ground_state": {"method": "r²SCAN", "program": "dft", "energy_above_hull_meV_per_atom": 106, "magnetic_order": "none"}, "notes_on_the_results": {"notes": ["By Löwdin's projections, O1's p orbital along the axis of Vzz holds 1.45 electrons, and the two across it 1.81 each on average; O2's p orbital along the axis of Vzz holds 1.45 electrons, and the two across it 1.82 each on average; O3's p orbital along the axis of Vzz holds 1.44 electrons, and the two across it 1.81 each on average. These counts move charge from anions to cations, so they compare only between sites with like neighbours, and to about 0.03 electron. In our tests such counts followed large changes of a gradient, but not always those of about 10%.", "Where the asymmetry is near 1, Vzz's sign and axis say little."]}, "run_times": {"this_property": ["r²SCAN single point with electric field gradients (20 atoms, 144 k-points): 9 s on 16 vCPUs (AMD EPYC).", "r²SCAN single point (20 atoms, 144 k-points): 14 s on 16 vCPUs (AMD EPYC).", "Together these used 6.1 vCPU-minutes."]}}